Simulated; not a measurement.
{"formula": "SrSiF6", "space_group": "Fm-3m", "property": "relaxed structure and formation energy", "method": {"name": "r²SCAN", "program": "dft", "known_error": "On oxides and halides in our tests, it missed measured formation enthalpies by 0.07 eV per atom and volumes by 1% on average. Its competing phases and elements may have used any of our builds. Put on one zero, their energies agreed within 0.13 meV per atom in nine of ten, but about one magnetic run in fifty ended in another state."}, "notes": ["A learned potential took the relaxation's first steps, and DFT finished it. No distortion of lower symmetry was looked for, except any that an order of spins or orbitals brings, so the crystal may be unstable against one.", "The hull is built from a list of measured and predicted phases of these elements, in the same method. Most of those were relaxed by a learned potential and then loosely by DFT, which in a few left the potential's cell as it was.", "The formation energy is relative to fcc Sr (ferromagnetic in r²SCAN, unlike the real metal; the moments lower that metal by about 8 meV per Sr atom), diamond Si and F₂ molecules.", "The gap of a halide in r²SCAN is typically 25 to 35% too narrow, by our tests."], "values": {"formation_energy_eV_per_atom": -3.767, "energy_above_hull_meV_per_atom": 42, "cohesive_energy_eV_per_atom": 5.23, "band_gap_eV": 7.97, "gap_is_direct": true, "least_direct_gap_eV": 7.97, "density_g_per_cm3": 2.77, "volume_Å3_per_atom": 17.22, "magnetic_order": "none", "dimensions_of_bonding": 3, "is_polar": false, "nearest_neighbours_Å": {"Si–F": 1.69, "Sr–F": 2.41}, "neighbours": {"Sr": "6 F at 2.41 Å [SrF₆ octahedron]", "Si": "6 F at 1.69 Å [SiF₆ octahedron]", "F": "1 Si at 1.69 Å and 1 Sr at 2.41 Å"}, "lowest_mixture_of_other_formulas": [{"formula": "SiF4", "space_group": "I-43m", "share_of_atoms": 0.625, "formation_energy_eV_per_atom": -3.381, "structure_is_from": "the Materials Project"}, {"formula": "SrF2", "space_group": "Fm-3m", "share_of_atoms": 0.375, "formation_energy_eV_per_atom": -4.24, "structure_is_from": "the Materials Project"}], "energy_above_that_mixture_meV_per_atom": -64}, "structure": {"cell": {"a": 8.198}, "sites": [["Sr", "4a", 0, 0, 0], ["Si", "4b", 0.5, 0.5, 0.5], ["F", "24e", 0.2936, 0, 0]], "relaxed_in": "r²SCAN", "before_relaxation": {"source": "a calculated one from the Open Quantum Materials Database", "space_group": "Fm-3m", "cell": {"a": 8.012}, "sites": [["Sr", "4a", 0, 0, 0], ["Si", "4b", 0.5, 0.5, 0.5], ["F", "24e", 0.2892, 0, 0]]}}, "notes_on_the_results": {"notes": ["Through its 6 F, Sr shares corners with 6 Si. Through its 6 F, Si shares corners with 6 Sr.", "The crystal lies 42 meV per atom above another structure of this formula, one built by analogy with a form of BaSiF₆, in space group R-3m. That structure has a formation energy of −3.809 eV per atom and 11.6 Å³ per atom, and is listed with 8 atoms in its primitive cell. On its own mesh of k-points, that structure's gap is 8.7 eV in r²SCAN.", "The relaxed crystal is itself among the listed phases, one from OQMD.", "No moments survive from a start with parallel spins.", "The band gap is direct, at Γ."]}, "run_times": {"relaxation_and_ground_state": ["The learned potential PET-MAD, first guess at the structure, which DFT may not use (8 atoms): 14 s on 4 vCPUs (AMD EPYC).", "r²SCAN single point, 2 runs (8 atoms): 6 s (7×7×7 k-mesh) and 7 s (4×4×4 k-mesh, spin-polarised) on 4 vCPUs (AMD EPYC).", "r²SCAN relaxation (8 atoms, 4×4×4 k-mesh, 4 steps): 8 s on 4 vCPUs (AMD EPYC).", "r²SCAN single point with band energies, 2 runs (8 atoms, 4×4×4 k-mesh): 5 s (bands at 2 k-points) and 8 s (bands at 32 k-points) on 4 vCPUs (AMD EPYC).", "Together these used 3.2 vCPU-minutes."]}}